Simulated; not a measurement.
{"material": "Ba₀.₅Pb₀.₅ZrO₃/PbHfO₃ on Ba₀.₅Pb₀.₅ZrO₃(001)", "family": "junctions of perovskite oxides", "design": {"substrate": "Ba0.5Pb0.5ZrO3", "face": "001", "first": "Ba0.5Pb0.5ZrO3", "second": "PbHfO3"}, "junction": "Ba₀.₅Pb₀.₅ZrO₃/PbHfO₃ on Ba₀.₅Pb₀.₅ZrO₃(001)", "structure": "perovskite", "substrate": "Ba₀.₅Pb₀.₅ZrO₃", "face": "(001)", "method": {"program": "dft", "version": "0.2.0 for most permittivities and relaxations of superlattices", "settings": "PAW at 520 eV. Each layer is relaxed in r²SCAN as a strained bulk crystal. Its band edges are those of a dielectric-dependent hybrid, which is PBE0 with its share of exact exchange set once to the inverse of the layer's electronic permittivity in r²SCAN. r²SCAN adds the shifts from a finer k-mesh and from spin–orbit coupling. The potentials at the atoms of an r²SCAN superlattice line up the two layers, whose middles are held while the interfaces relax, and the barriers are the mean of its two interfaces'."}, "check_against_measurements": {"summary": "The barrier for holes was compared with five measured junctions (Schafranek et al., 2011; Treske et al., 2015; Baniecki et al., 2017; Kim et al., 2019; Hoffmann et al., 2026), which are too few for a verdict. Two of the five are photoemission values that their authors think 0.3 and 0.4 eV too small, and two more junctions were left out since laboratories disagree. Its mean error was 0.58 eV in a value, more than the measured values' mean size of 0.34 eV, and 0.43 eV in a change between two junctions, which beats predicting no change (0.73 eV) only through one of the five. Two barriers calculated as 1.1 eV were measured as 0.16 and 0.30 eV, and one calculated as −0.54 eV as 0.15 eV. HSE06, which hadn't been chosen beforehand, did better on the same five, with 0.37 eV in a value and 0.16 eV in a change. The barrier for electrons did worse than predicting no change, with a mean error of 1.2 eV on six junctions, whose values were derived from valence offsets and gaps, or from tunnelling fits that their authors call underestimates (Kim et al., 2017 and 2019; Cho et al., 2021). Alloys and the gaps are unchecked.", "properties": {"barrier for holes": {"bar": "missed, with too few cases, an error in a change of 0.43 eV, against a bar of 0.35 and 0.73 for predicting no change, and an error in a value of 0.58 eV, against a bar of 0.17", "least_change_taken_as_resolved": "0.75 eV"}}, "failed": {"barrier for electrons": "an error in a change of 0.83 eV, against a bar of 0.13 and 0.27 for predicting no change"}}, "warnings": "An alloy is one small ordered cell, the interfaces are undoped, and the atoms don't vibrate. Whether a layer could be grown, or would relax its strain, separate or take another structure, is untested. Each bulk layer keeps a centre of inversion, so a ferroelectric is calculated unpolarised. The superlattice's free planes can polarise. In five junctions with a titanate, barring their moves in the plane changed the r²SCAN line-up by up to 0.05 eV. Relaxed in the DFT code's r²SCAN, eleven alloys' lattice constants lay from 0.1% below to 0.8% above the interpolated ones, so an alloy's strains can be out by that much. Two B cations in equal amounts are in rock-salt order, whose gap may be far from a random alloy's. The layers share an AO plane at one interface and a BO₂ plane at the other, and the barriers are the mean of the two. Those planes leave no charge even where the cations' valences differ, so any electron gas is left out.", "definitions": "The barrier for electrons is the second layer's conduction edge less the first's, and that for holes is the first's valence edge less the second's. Of the four methods, the last is the result, and the only one that the check against measurements speaks of. The substrate only sets the lattice in the plane. Strain is positive under tension, against a lattice that in an alloy is interpolated linearly between calculated ones.", "barriers_from_the_first_layer_into_the_second_eV": {"r²SCAN": {"electrons": -0.711, "holes": -0.164}, "HSE06": {"electrons": -0.85, "holes": -0.206}, "dielectric-dependent hybrid": {"electrons": -0.888, "holes": -0.297}, "that hybrid with spin–orbit coupling": {"electrons": -1.093, "holes": -0.284}}, "calculated_alignment": "straddling (type I)", "layers": [{"material": "Ba₀.₅Pb₀.₅ZrO₃", "is_an_ordered_model_of_an_alloy": true, "strains_along_the_cell_vectors_in_the_plane_percent": [0.0, 0.0], "principal_strains_in_the_plane_percent": [0.0, 0.0], "strain_along_the_growth_percent": 0.57, "mean_bonds_A": {"Zr–O": 2.106}, "mean_B_O_B_angles_degrees": {"in the plane": 166.5, "across the plane": 163.1}, "electronic_permittivity_r2scan": 5.12, "share_of_exact_exchange": 0.195, "orbitals_of_the_edges_r2scan": {"valence": {"O 2p": 0.791, "Pb 6s": 0.2}, "conduction": {"O 2s": 0.007, "O 2p": 0.02, "Zr 4d": 0.905, "Pb 6p": 0.067}}, "gap_eV": {"r²SCAN": 3.491, "HSE06": 4.238, "dielectric-dependent hybrid": 4.523, "that hybrid with spin–orbit coupling": 4.388}, "structure_before_relaxing_A": {"symbols": ["O", "O", "O", "O", "O", "O", "O", "O", "O", "O", "O", "O", "Zr", "Zr", "Zr", "Zr", "Ba", "Pb", "Ba", "Pb"], "cell": [[5.896, 0.0, 0.0], [0.0, 5.896, 0.0], [0.0, 0.0, 8.339]], "positions": [[1.3266, 1.6214, -0.208455], [4.2746, 1.3266, 0.208455], [1.6214, 4.5694, -0.208455], [4.5694, 4.2746, 0.208455], [0.294828, 0.0, 2.08475], [2.653172, 2.948, 2.08475], [1.3266, 1.6214, 4.377955], [4.2746, 1.3266, 3.961045], [1.6214, 4.5694, 4.377955], [4.5694, 4.2746, 3.961045], [-0.294828, 0.0, 6.25425], [3.242828, 2.948, 6.25425], [0.0, 0.0, 0.0], [2.948, 2.948, 0.0], [0.0, 0.0, 4.1695], [2.948, 2.948, 4.1695], [2.948, 0.0, 2.08475], [0.0, 2.948, 2.08475], [2.948, 0.0, 6.25425], [0.0, 2.948, 6.25425]]}, "structure_after_relaxing_A": {"symbols": ["O", "O", "O", "O", "O", "O", "O", "O", "O", "O", "O", "O", "Zr", "Zr", "Zr", "Zr", "Ba", "Pb", "Ba", "Pb"], "cell": [[5.896, 0.0, 0.0], [0.0, 5.896, 0.0], [0.0, 0.0, 8.386213]], "positions": [[1.345693, 1.602285, 8.161794], [4.277226, 1.329272, -0.000574], [1.618774, 4.566728, 8.386787], [4.550307, 4.293715, 0.22442], [0.148348, 0.273035, 2.096553], [2.67568, 2.798966, 2.096553], [1.345693, 1.602285, 4.417526], [4.277226, 1.329272, 4.19368], [1.618774, 4.566728, 4.192533], [4.550307, 4.293715, 3.968687], [5.747652, -0.273035, 6.28966], [3.22032, 3.097034, 6.28966], [0.0, 0.0, 0.0], [2.948, 2.948, 0.0], [0.0, 0.0, 4.193107], [2.948, 2.948, 4.193107], [2.993153, -0.044964, 2.096553], [0.171545, 2.777278, 2.096553], [2.902847, 0.044964, 6.28966], [-0.171545, 3.118722, 6.28966]]}}, {"material": "PbHfO₃", "is_an_ordered_model_of_an_alloy": false, "strains_along_the_cell_vectors_in_the_plane_percent": [1.41, 1.41], "principal_strains_in_the_plane_percent": [1.41, 1.41], "strain_along_the_growth_percent": -1.27, "mean_bonds_A": {"Hf–O": 2.098}, "mean_B_O_B_angles_degrees": {"in the plane": 161.6, "across the plane": 157.3}, "electronic_permittivity_r2scan": 5.75, "share_of_exact_exchange": 0.174, "orbitals_of_the_edges_r2scan": {"valence": {"O 2p": 0.773, "Pb 6s": 0.214, "Pb 6p": 0.008}, "conduction": {"O 2s": 0.142, "O 2p": 0.031, "Hf 5s": 0.01, "Hf 5d": 0.041, "Pb 6p": 0.773}}, "gap_eV": {"r²SCAN": 2.617, "HSE06": 3.182, "dielectric-dependent hybrid": 3.339, "that hybrid with spin–orbit coupling": 3.01}, "structure_before_relaxing_A": {"symbols": ["O", "O", "O", "O", "O", "O", "O", "O", "O", "O", "O", "O", "Hf", "Hf", "Hf", "Hf", "Pb", "Pb", "Pb", "Pb"], "cell": [[5.896, 0.0, 0.0], [0.0, 5.896, 0.0], [0.0, 0.0, 8.153198]], "positions": [[1.3266, 1.6214, -0.203836], [4.2746, 1.3266, 0.203836], [1.6214, 4.5694, -0.203836], [4.5694, 4.2746, 0.203836], [0.294791, 0.0, 2.0383], [2.653209, 2.948, 2.0383], [1.3266, 1.6214, 4.280435], [4.2746, 1.3266, 3.872763], [1.6214, 4.5694, 4.280435], [4.5694, 4.2746, 3.872763], [-0.294791, 0.0, 6.114899], [3.242791, 2.948, 6.114899], [0.0, 0.0, 0.0], [2.948, 2.948, 0.0], [0.0, 0.0, 4.076599], [2.948, 2.948, 4.076599], [2.948, 0.0, 2.0383], [0.0, 2.948, 2.0383], [2.948, 0.0, 6.114899], [0.0, 2.948, 6.114899]]}, "structure_after_relaxing_A": {"symbols": ["O", "O", "O", "O", "O", "O", "O", "O", "O", "O", "O", "O", "Hf", "Hf", "Hf", "Hf", "Pb", "Pb", "Pb", "Pb"], "cell": [[5.896, 0.0, 0.0], [0.0, 5.896, 0.0], [0.0, 0.0, 8.117216]], "positions": [[1.443551, 1.503664, 7.78265], [4.391551, 1.444336, 0.334567], [1.504449, 4.451664, 7.78265], [4.452449, 4.392336, 0.334567], [0.408222, -0.005248, 2.029304], [2.539778, 2.942752, 2.029304], [1.443551, 1.503664, 4.393175], [4.391551, 1.444336, 3.724042], [1.504449, 4.451664, 4.393175], [4.452449, 4.392336, 3.724042], [5.487778, 0.005248, 6.087912], [3.356222, 2.953248, 6.087912], [0.0, 0.0, 0.0], [2.948, 2.948, 0.0], [0.0, 0.0, 4.058608], [2.948, 2.948, 4.058608], [3.054756, 0.013507, 2.029304], [-0.106756, 2.961507, 2.029304], [2.841244, -0.013507, 6.087912], [0.106756, 2.934493, 6.087912]]}}], "superlattice": {"thicknesses_A": {"Ba₀.₅Pb₀.₅ZrO₃": 23.1, "PbHfO₃": 26.4}, "atoms_held": [1, 3, 6, 8, 11, 14, 17, 20, 23, 26, 29, 31, 34, 36, 39, 42, 45, 48, 51, 53, 56, 59, 63, 66, 70, 73, 76, 79, 82, 85, 89, 92, 95, 98, 102, 105, 108, 111, 115, 118], "structure_before_relaxing_A": {"symbols": ["O", "O", "O", "O", "O", "O", "O", "O", "O", "O", "O", "O", "O", "O", "O", "O", "O", "O", "O", "O", "O", "O", "O", "O", "O", "O", "O", "O", "O", "O", "O", "O", "O", "Zr", "Zr", "Zr", "Zr", "Zr", "Zr", "Zr", "Zr", "Zr", "Zr", "Zr", "Ba", "Ba", "Ba", "Pb", "Pb", "Pb", "Ba", "Ba", "Pb", "Pb", "Pb", "O", "O", "O", "O", "O", "O", "O", "O", "O", "O", "O", "O", "O", "O", "O", "O", "O", "O", "O", "O", "O", "O", "O", "O", "O", "O", "O", "O", "O", "O", "O", "O", "O", "O", "O", "O", "O", "O", "O", "Hf", "Hf", "Hf", "Hf", "Hf", "Hf", "Hf", "Hf", "Hf", "Hf", "Hf", "Hf", "Hf", "Pb", "Pb", "Pb", "Pb", "Pb", "Pb", "Pb", "Pb", "Pb", "Pb", "Pb", "Pb", "Pb"], "cell": [[5.896, 0.0, 0.0], [0.0, 5.896, 0.0], [0.0, 0.0, 49.443038]], "positions": [[1.345693, 1.602285, 49.218619], [1.345693, 1.602285, 8.161794], [1.345693, 1.602285, 16.548007], [4.277226, 1.329272, 8.385639], [4.277226, 1.329272, 16.771852], [1.618774, 4.566728, 0.000574], [1.618774, 4.566728, 8.386787], [1.618774, 4.566728, 16.773], [4.550307, 4.293715, 8.610633], [4.550307, 4.293715, 16.996846], [0.148348, 0.273035, 2.096553], [0.148348, 0.273035, 10.482766], [0.148348, 0.273035, 18.868979], [2.67568, 2.798966, 2.096553], [2.67568, 2.798966, 10.482766], [2.67568, 2.798966, 18.868979], [1.345693, 1.602285, 4.417526], [1.345693, 1.602285, 12.803739], [1.345693, 1.602285, 21.189952], [4.277226, 1.329272, 4.19368], [4.277226, 1.329272, 12.579893], [4.277226, 1.329272, 20.966106], [1.618774, 4.566728, 4.192533], [1.618774, 4.566728, 12.578746], [1.618774, 4.566728, 20.964959], [4.550307, 4.293715, 3.968687], [4.550307, 4.293715, 12.3549], [4.550307, 4.293715, 20.741113], [5.747652, 5.622965, 6.28966], [5.747652, 5.622965, 14.675873], [3.22032, 3.097034, 6.28966], [3.22032, 3.097034, 14.675873], [3.22032, 3.097034, 23.062086], [-0.0, -0.0, -0.0], [-0.0, -0.0, 8.386213], [-0.0, -0.0, 16.772426], [2.948, 2.948, 8.386213], [2.948, 2.948, 16.772426], [-0.0, -0.0, 4.193107], [-0.0, -0.0, 12.57932], [-0.0, -0.0, 20.965533], [2.948, 2.948, 4.193107], [2.948, 2.948, 12.57932], [2.948, 2.948, 20.965533], [2.993153, 5.851036, 2.096553], [2.993153, 5.851036, 10.482766], [2.993153, 5.851036, 18.868979], [0.171545, 2.777278, 2.096553], [0.171545, 2.777278, 10.482766], [0.171545, 2.777278, 18.868979], [2.902847, 0.044964, 6.28966], [2.902847, 0.044964, 14.675873], [5.724455, 3.118722, 6.28966], [5.724455, 3.118722, 14.675873], [5.724455, 3.118722, 23.062086], [1.443551, 1.503664, 24.756824], [1.443551, 1.503664, 32.87404], [1.443551, 1.503664, 40.991256], [4.391551, 1.444336, 25.425957], [4.391551, 1.444336, 33.543173], [4.391551, 1.444336, 41.660389], [4.391551, 1.444336, 0.334567], [1.504449, 4.451664, 24.756824], [1.504449, 4.451664, 32.87404], [1.504449, 4.451664, 40.991256], [4.452449, 4.392336, 25.425957], [4.452449, 4.392336, 33.543173], [4.452449, 4.392336, 41.660389], [4.452449, 4.392336, 0.334567], [0.408222, 5.890752, 27.120694], [0.408222, 5.890752, 35.23791], [0.408222, 5.890752, 43.355126], [2.539778, 2.942752, 27.120694], [2.539778, 2.942752, 35.23791], [2.539778, 2.942752, 43.355126], [1.443551, 1.503664, 29.484565], [1.443551, 1.503664, 37.601781], [1.443551, 1.503664, 45.718997], [4.391551, 1.444336, 28.815432], [4.391551, 1.444336, 36.932648], [4.391551, 1.444336, 45.049864], [1.504449, 4.451664, 29.484565], [1.504449, 4.451664, 37.601781], [1.504449, 4.451664, 45.718997], [4.452449, 4.392336, 28.815432], [4.452449, 4.392336, 36.932648], [4.452449, 4.392336, 45.049864], [5.487778, 0.005248, 23.062086], [5.487778, 0.005248, 31.179302], [5.487778, 0.005248, 39.296518], [5.487778, 0.005248, 47.413734], [3.356222, 2.953248, 31.179302], [3.356222, 2.953248, 39.296518], [3.356222, 2.953248, 47.413734], [0.0, -0.0, 25.09139], [0.0, -0.0, 33.208606], [0.0, -0.0, 41.325822], [2.948, 2.948, 25.09139], [2.948, 2.948, 33.208606], [2.948, 2.948, 41.325822], [2.948, 2.948, -0.0], [0.0, -0.0, 29.149998], [0.0, -0.0, 37.267214], [0.0, -0.0, 45.38443], [2.948, 2.948, 29.149998], [2.948, 2.948, 37.267214], [2.948, 2.948, 45.38443], [3.054756, 0.013507, 27.120694], [3.054756, 0.013507, 35.23791], [3.054756, 0.013507, 43.355126], [5.789244, 2.961507, 27.120694], [5.789244, 2.961507, 35.23791], [5.789244, 2.961507, 43.355126], [2.841244, 5.882493, 23.062086], [2.841244, 5.882493, 31.179302], [2.841244, 5.882493, 39.296518], [2.841244, 5.882493, 47.413734], [0.106756, 2.934493, 31.179302], [0.106756, 2.934493, 39.296518], [0.106756, 2.934493, 47.413734]]}, "structure_after_relaxing_A": {"symbols": ["O", "O", "O", "O", "O", "O", "O", "O", "O", "O", "O", "O", "O", "O", "O", "O", "O", "O", "O", "O", "O", "O", "O", "O", "O", "O", "O", "O", "O", "O", "O", "O", "O", "Zr", "Zr", "Zr", "Zr", "Zr", "Zr", "Zr", "Zr", "Zr", "Zr", "Zr", "Ba", "Ba", "Ba", "Pb", "Pb", "Pb", "Ba", "Ba", "Pb", "Pb", "Pb", "O", "O", "O", "O", "O", "O", "O", "O", "O", "O", "O", "O", "O", "O", "O", "O", "O", "O", "O", "O", "O", "O", "O", "O", "O", "O", "O", "O", "O", "O", "O", "O", "O", "O", "O", "O", "O", "O", "O", "Hf", "Hf", "Hf", "Hf", "Hf", "Hf", "Hf", "Hf", "Hf", "Hf", "Hf", "Hf", "Hf", "Pb", "Pb", "Pb", "Pb", "Pb", "Pb", "Pb", "Pb", "Pb", "Pb", "Pb", "Pb", "Pb"], "cell": [[5.896, 0.0, 0.0], [0.0, 5.896, 0.0], [0.0, 0.0, 49.443038]], "positions": [[1.684545, 1.310605, 49.316588], [1.345693, 1.602285, 8.161794], [1.375538, 1.571122, 16.549925], [4.277226, 1.329272, 8.385639], [4.298288, 1.348397, 16.813417], [1.438202, 4.348192, -0.0024], [1.618774, 4.566728, 8.386787], [1.603187, 4.548476, 16.73463], [4.550307, 4.293715, 8.610633], [4.527083, 4.312764, 16.987978], [0.114747, 0.196891, 2.117505], [0.148348, 0.273035, 10.482766], [0.193223, 0.219546, 18.877878], [3.01834, 2.829235, 2.106619], [2.67568, 2.798966, 10.482766], [2.64192, 2.881797, 18.882885], [1.486461, 1.474938, 4.41313], [1.345693, 1.602285, 12.803739], [1.250994, 1.718686, 21.143832], [4.412365, 1.453214, 4.170425], [4.277226, 1.329272, 12.579893], [4.238885, 1.308335, 20.868362], [1.585944, 4.525328, 4.20382], [1.618774, 4.566728, 12.578746], [1.680683, 4.648704, 21.13756], [4.494742, 4.359931, 4.050849], [4.550307, 4.293715, 12.3549], [4.612167, 4.252709, 20.67836], [5.743357, 5.627736, 6.301027], [5.747652, 5.622965, 14.675873], [3.232406, 3.086872, 6.294422], [3.22032, 3.097034, 14.675873], [3.31198, 3.193948, 23.032897], [-0.022719, -0.078156, 0.055451], [0.0, 0.0, 8.386213], [0.002093, -0.009806, 16.774977], [2.948, 2.948, 8.386213], [2.93811, 2.946773, 16.77073], [-0.010428, -0.004991, 4.203554], [0.0, 0.0, 12.57932], [-0.01366, 0.010371, 20.975449], [2.871441, 2.954159, 4.210247], [2.948, 2.948, 12.57932], [2.977305, 2.911892, 20.963359], [2.906508, 5.881162, 2.125608], [2.993153, 5.851036, 10.482766], [2.98672, 5.822647, 18.852994], [-0.349996, 2.769755, 2.131906], [0.171545, 2.777278, 10.482766], [0.137179, 2.755771, 18.883879], [2.908386, 0.039435, 6.299298], [2.902847, 0.044964, 14.675873], [5.664352, 3.133186, 6.28077], [5.724455, 3.118722, 14.675873], [5.857539, 3.136414, 22.998498], [1.41486, 1.544623, 24.808894], [1.443551, 1.503664, 32.87404], [1.534971, 1.436658, 40.989742], [4.390727, 1.455237, 25.258568], [4.391551, 1.444336, 33.543173], [4.50533, 1.546785, 41.609244], [4.641236, 1.663613, 0.148775], [1.559381, 4.508445, 24.794711], [1.504449, 4.451664, 32.87404], [1.469919, 4.414535, 41.027448], [4.474223, 4.388764, 25.392232], [4.452449, 4.392336, 33.543173], [4.417157, 4.442334, 41.610249], [4.342561, 4.501619, 0.200925], [0.38171, 5.726021, 27.106613], [0.408222, 5.890752, 35.23791], [0.398461, 6.067692, 43.349756], [2.60172, 3.13928, 27.104591], [2.539778, 2.942752, 35.23791], [2.659975, 2.749182, 43.360222], [1.467705, 1.485954, 29.425844], [1.443551, 1.503664, 37.601781], [1.704436, 1.296009, 45.584352], [4.420092, 1.473126, 28.887844], [4.391551, 1.444336, 36.932648], [4.618872, 1.631148, 45.173747], [1.503643, 4.446058, 29.469524], [1.504449, 4.451664, 37.601781], [1.41303, 4.351728, 45.581093], [4.448634, 4.404303, 28.803314], [4.452449, 4.392336, 36.932648], [4.349723, 4.510522, 45.182366], [5.581172, -0.217911, 23.03452], [5.514687, -0.147344, 31.169185], [5.487778, 0.005248, 39.296518], [5.769135, 0.207152, 47.418119], [3.348582, 3.084401, 31.171789], [3.356222, 2.953248, 39.296518], [3.281906, 2.777729, 47.428836], [0.008248, 0.068783, 25.075708], [0.0, 0.0, 33.208606], [-0.036936, -0.023582, 41.307517], [2.92087, 2.884305, 25.07334], [2.948, 2.948, 33.208606], [2.965773, 2.988088, 41.30136], [2.905351, 2.955929, 0.028979], [-0.016864, 0.061438, 29.14609], [0.0, 0.0, 37.267214], [-0.019053, -0.067378, 45.362744], [2.956493, 2.888736, 29.155348], [2.948, 2.948, 37.267214], [2.912893, 3.022593, 45.382984], [2.970745, -0.272504, 27.076981], [3.054756, 0.013507, 35.23791], [2.839874, 0.264784, 43.417077], [5.792844, 3.182054, 27.095705], [5.789244, 2.961507, 35.23791], [5.749411, 2.786779, 43.344378], [2.904874, 5.668285, 23.043749], [2.835415, 5.765137, 31.155308], [2.841244, 5.882493, 39.296518], [2.725295, 6.071846, 47.406548], [0.085774, 3.100047, 31.15592], [0.106756, 2.934493, 39.296518], [-0.216111, 2.648131, 47.483035]]}}, "run_times": ["r²SCAN relaxation of a strained layer in the DFT code, 4 runs (20 atoms): 39 to 204 s each on 16 vCPUs (AMD EPYC, Intel Xeon).", "r²SCAN bands and permittivity of a strained layer in the DFT code, 2 runs (20 atoms): 80 to 88 s each on 16 vCPUs (AMD EPYC).", "r²SCAN, HSE06, dielectric-dependent hybrid and spin–orbit levels of a strained layer in the DFT code, 2 runs (20 atoms): 283 to 690 s each on 16 vCPUs (AMD EPYC, Intel Xeon).", "r²SCAN relaxation of the superlattice (120 atoms): 461 s on 16 vCPUs (AMD EPYC)."]}